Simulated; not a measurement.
{"formula": "Pd2PtSn2", "space_group": "Cmc2_1", "property": "Bader charges", "method": {"name": "r²SCAN, with Bader's analysis of the density", "program": "our DFT code", "known_error": "In our tests on over 100 crystals, our DFT code's and VASP's mean charges of an element differed by 0.01 e in the median, and by about 0.3 e at most, in perchlorates, where our DFT code's match a calculation with all the electrons."}, "notes": ["Sites are numbered by element in the order of the structure's list, and are given only where an element's atoms differ by 0.05 e or more.", "A Bader charge is not an oxidation state: in a salt it's usually smaller, and in an alloy it also counts how the atoms share the space.", "Our own script averages the atoms' charges, and gives any maximum of the density on a bond between two like atoms of a non-metal or metalloid to those atoms.", "Electrons between the atoms, as in an electride, count as an atom's unless the density has a maximum there.", "The values leave out spin–orbit coupling."], "structure": {"cell": {"a": 4.282, "b": 14.627, "c": 5.724}, "sites": [["Pd", "4a", 0, 0.0342, 0], ["Pd", "4a", 0, 0.1618, 0.4142], ["Pt", "4a", 0, 0.3616, 0.2586], ["Sn", "4a", 0, 0.2168, 0.9573], ["Sn", "4a", 0, 0.4456, 0.7951]], "relaxed_in": "r²SCAN", "starting_structure": "a calculated one from the Alexandria database"}, "values": {"mean_charges_e": {"Pd": -0.4, "Pt": -0.81, "Sn": 0.8}, "charges_of_unlike_sites_e": {"Pd1": -0.36, "Pd2": -0.44, "Sn1": 0.87, "Sn2": 0.73}, "mean_basin_volumes_Å3": {"Pd": 17.5, "Pt": 20.8, "Sn": 17.0}}, "ground_state": {"method": "r²SCAN", "program": "our DFT code", "energy_above_hull_meV_per_atom": 79, "magnetic_order": "none"}, "run_times": {"this_property": ["Our DFT code, r²SCAN single point with Bader charges (10 atoms, 480 k-points): 61 s on 4 vCPUs (AMD EPYC)."]}}